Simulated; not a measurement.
{"material": "amorphous Hf₇₂Al₂₈ oxide", "family": "amorphous high-κ oxides", "design": {"base": "Hf", "second": "Al", "second_percent": 28, "third": null, "third_percent": 0, "fourth": null, "fourth_percent": 0, "nitrogen": 0}, "nominal_atomic_percent": {"Al": 9.79, "Hf": 25.17, "O": 65.03}, "method": "One cell of this glass, which learned potentials quenched from the melt and DFT then relaxed. One cell's values scatter about the glass's. Springs kept the hot anions from pairing. So fast a quench leaves more disorder than a real glass has, and the composition may really crystallise or unmix. VASP then calculated the cells in r²SCAN+rVV10 at one k-point, without spin. A cell counts as relaxed if no force is over 0.15 eV/Å. A learned potential proposes how the ions follow a strain or a field, and directions in which it slides are pinned. That can leave one cell's modulus a fifth too high. The moduli are Voigt's averages, an upper bound. Neighbours are counted within 1.32 times the cation's usual distance to its three nearest anions, and their means are over the cations. The mean bond length averages each kind of bond's median. The formation energy is from the elements' crystals and molecules, whose runs had their own cutoff and k-meshes, with no correction. The electrons' responses are plain r²SCAN's. The spectrum is of independent electrons on a finer mesh, with the empty bands raised by HSE06's shift. Tauc's line is fitted where α is 30,000 to 200,000 per cm, and no gap is given where it ends well below the cells' lowest transitions. The index is at 633 nm, from ε∞ in a finite field, with that spectrum's dispersion.", "check_against_measurements": {"summary": "Against measurements on dense films and bulk glasses of oxides and oxynitrides, this method's mean error, and its root-mean-square error in a change, were: density 1% low and 5% (45 cases); Young's modulus 18% low and 21% (29 cases); index 1% high and 3% (34 cases); dielectric constant κ 3% low and 37% (76 cases); Tauc gap 13% low and 23% (31 cases, and 1 with no value). Over amorphous materials of all sorts, they were 1% high and 2% for 50 bond lengths, and 1% high and 13% for 53 coordination numbers. No formation energy or thermal conductivity was compared.", "properties": {"density": {"bar": "met", "least_change_taken_as_resolved": "12%"}, "Young's modulus": {"bar": "missed, with an error in a change of 21% (23% among films), against a bar of 11% and 64% for predicting no change", "least_change_taken_as_resolved": "26%"}, "refractive index": {"bar": "missed, with an error in a change of 4.1% among films, against a bar of 3.5% and 19% for predicting no change", "least_change_taken_as_resolved": "7%"}, "dielectric constant κ": {"bar": "missed, with an error in a change of 37% (45% among films), against a bar of 15% and 90% for predicting no change", "least_change_taken_as_resolved": "57%"}, "Tauc gap": {"bar": "missed, with an error in a change of 23%, against a bar of 9% and 39% for predicting no change", "least_change_taken_as_resolved": "26%"}, "mean bond length": {"bar": "missed, with an error in a change of 2.7% among films, against a bar of 2% and 22% for predicting no change", "least_change_taken_as_resolved": "4%"}, "mean coordination number": {"bar": "missed, with an error in a change of 13% (15% among films), against a bar of 10% and 69% for predicting no change", "least_change_taken_as_resolved": "17%"}}}, "atoms_in_the_cell": {"Al": 10, "Hf": 26, "O": 67}, "density_g_per_cm3": 8.404, "youngs_modulus_gpa": 184.707, "mean_coordination": 6.139, "mean_bond_length_angstrom": 2.05, "formation_energy_ev_per_atom": -3.608, "bulk_modulus_gpa": 152.246, "shear_modulus_gpa": 71.162, "failures": [], "structure_from_the_learned_potential": {"cubic_cell_side_angstrom": 10.594, "positions_angstrom": {"Al": [[9.111, 6.221, 2.901], [1.375, 3.608, 7.278], [4.809, 7.473, 4.842], [4.734, 8.255, 10.244], [7.888, 3.447, 2.414], [2.179, 3.959, 10.565], [1.757, 7.322, 3.989], [8.578, 7.162, 5.924], [6.88, 10.044, 9.563], [1.476, 1.224, 8.536]], "Hf": [[6.729, 9.408, 6.048], [9.705, 9.37, 3.574], [6.362, 8.063, 1.993], [3.464, 6.33, 1.501], [9.822, 2.884, 10.098], [5.977, 5.22, 3.751], [9.807, 6.091, 8.45], [0.977, 4.154, 2.822], [8.864, 1.02, 6.947], [6.942, 3.542, 7.836], [5.49, 4.555, 10.504], [3.647, 9.624, 3.067], [6.236, 6.606, 7.555], [0.821, 7.383, 0.587], [2.858, 6.527, 8.478], [3.661, 9.832, 7.291], [0.662, 9.111, 6.573], [5.943, 1.547, 4.789], [10.222, 9.712, 9.589], [3.892, 2.55, 2.436], [1.177, 0.759, 1.488], [7.892, 0.63, 1.524], [1.277, 1.367, 4.956], [4.073, 3.999, 6.034], [4.477, 1.241, 10.005], [9.312, 4.275, 5.435]], "O": [[8.397, 8.678, 4.94], [2.04, 2.317, 3.165], [6.849, 5.213, 9.217], [8.217, 2.871, 6.312], [4.281, 5.675, 5.035], [4.524, 8.915, 1.42], [10.235, 0.142, 5.237], [7.402, 6.445, 2.595], [2.44, 8.068, 7.215], [3.263, 1.186, 8.379], [8.166, 5.487, 7.05], [7.868, 9.405, 2.397], [3.207, 0.741, 1.113], [5.719, 2.804, 9.301], [5.056, 8.213, 6.54], [9.538, 4.566, 2.41], [7.104, 1.806, 2.968], [3.208, 8.222, 4.522], [1.428, 5.434, 1.067], [0.536, 8.368, 4.642], [6.218, 0.63, 0.261], [2.234, 10.499, 5.985], [6.561, 8.546, 10.487], [5.37, 4.844, 7.299], [5.294, 6.529, 0.627], [1.438, 9.991, 8.415], [0.008, 3.08, 4.458], [5.628, 8.958, 3.946], [0.434, 1.823, 7.143], [4.771, 7.174, 8.785], [6.258, 4.108, 1.756], [10.553, 4.612, 7.057], [4.939, 3.33, 4.107], [5.034, 0.085, 6.027], [1.724, 10.451, 3.272], [2.867, 7.619, 10.409], [7.627, 8.008, 7.294], [2.693, 4.877, 7.328], [4.477, 0.855, 3.491], [4.703, 9.824, 9.193], [2.393, 2.824, 5.934], [9.684, 9.911, 7.649], [9.864, 0.484, 2.343], [0.385, 1.059, 10.012], [9.527, 4.751, 9.881], [7.147, 10.559, 7.848], [3.864, 2.964, 0.413], [2.188, 7.711, 2.298], [5.617, 2.625, 6.464], [3.297, 4.495, 2.377], [8.559, 2.281, 8.66], [1.455, 3.175, 9.064], [10.052, 7.571, 2.26], [9.825, 7.753, 9.86], [4.879, 6.796, 3.0], [7.628, 4.107, 4.091], [1.364, 5.638, 4.01], [8.519, 10.436, 10.269], [3.492, 5.121, 10.098], [6.547, 6.61, 5.282], [0.979, 2.919, 0.982], [8.565, 2.544, 0.998], [10.145, 7.414, 6.908], [9.277, 6.142, 4.653], [0.835, 9.462, 0.663], [7.59, 0.545, 5.374], [1.059, 6.248, 9.227]]}}, "structure_relaxed_by_dft": {"cubic_cell_side_angstrom": 10.573, "positions_angstrom": {"Al": [[9.094, 6.206, 2.894], [1.364, 3.594, 7.262], [4.796, 7.454, 4.831], [4.721, 8.246, 10.228], [7.874, 3.438, 2.407], [2.181, 3.948, 10.545], [1.749, 7.303, 3.99], [8.556, 7.137, 5.91], [6.858, 10.035, 9.54], [1.472, 1.216, 8.519]], "Hf": [[6.718, 9.374, 6.018], [9.686, 9.361, 3.561], [6.36, 8.049, 1.984], [3.452, 6.322, 1.499], [9.814, 2.885, 10.071], [5.967, 5.209, 3.745], [9.759, 6.078, 8.441], [0.985, 4.132, 2.819], [8.851, 1.015, 6.921], [6.923, 3.526, 7.819], [5.483, 4.562, 10.476], [3.635, 9.598, 3.067], [6.213, 6.593, 7.538], [0.808, 7.369, 0.582], [2.847, 6.512, 8.468], [3.65, 9.809, 7.268], [0.658, 9.082, 6.551], [5.936, 1.545, 4.785], [10.197, 9.691, 9.564], [3.906, 2.546, 2.43], [1.18, 0.755, 1.473], [7.881, 0.639, 1.513], [1.277, 1.357, 4.929], [4.053, 3.99, 6.033], [4.466, 1.244, 9.982], [9.296, 4.26, 5.419]], "O": [[8.391, 8.651, 4.933], [2.05, 2.307, 3.156], [6.861, 5.208, 9.192], [8.185, 2.858, 6.283], [4.285, 5.666, 5.037], [4.51, 8.886, 1.417], [10.215, 0.139, 5.223], [7.39, 6.43, 2.588], [2.431, 8.05, 7.196], [3.253, 1.185, 8.36], [8.143, 5.475, 7.014], [7.862, 9.397, 2.396], [3.214, 0.744, 1.107], [5.718, 2.799, 9.297], [5.039, 8.19, 6.527], [9.524, 4.55, 2.416], [7.081, 1.807, 2.959], [3.197, 8.2, 4.527], [1.435, 5.421, 1.061], [0.53, 8.347, 4.628], [6.198, 0.631, 0.271], [2.238, 10.48, 5.97], [6.556, 8.54, 10.476], [5.328, 4.833, 7.325], [5.288, 6.518, 0.623], [1.437, 9.963, 8.397], [0.003, 3.053, 4.447], [5.618, 8.938, 3.937], [0.431, 1.814, 7.13], [4.755, 7.175, 8.774], [6.238, 4.098, 1.757], [10.517, 4.593, 7.056], [4.921, 3.324, 4.106], [5.03, 0.086, 6.015], [1.717, 10.422, 3.264], [2.862, 7.603, 10.392], [7.614, 7.99, 7.29], [2.673, 4.862, 7.319], [4.465, 0.852, 3.489], [4.711, 9.811, 9.172], [2.376, 2.821, 5.912], [9.668, 9.886, 7.627], [9.858, 0.494, 2.326], [0.387, 1.055, 9.995], [9.528, 4.76, 9.903], [7.142, 10.543, 7.827], [3.858, 2.969, 0.407], [2.18, 7.698, 2.302], [5.598, 2.625, 6.459], [3.293, 4.483, 2.371], [8.544, 2.292, 8.635], [1.446, 3.167, 9.05], [10.032, 7.557, 2.257], [9.784, 7.743, 9.842], [4.872, 6.785, 2.993], [7.61, 4.091, 4.083], [1.363, 5.619, 4.01], [8.502, 10.437, 10.242], [3.485, 5.117, 10.069], [6.544, 6.61, 5.273], [0.983, 2.914, 0.984], [8.554, 2.545, 0.993], [10.123, 7.39, 6.898], [9.261, 6.126, 4.641], [0.844, 9.436, 0.652], [7.582, 0.529, 5.345], [1.043, 6.258, 9.207]]}}, "run_times": ["melt and quench on the learned potential PET-MAD-S 1.6 (with VASP's single points, to correct its pressure), 3 runs (100 to 103 atoms): 6,638 to 7,335 s each on 4 vCPUs (AMD EPYC).", "r²SCAN+rVV10 relaxation in VASP, 6 runs (100 to 103 atoms): 352 to 799 s each on 16 vCPUs (AMD EPYC).", "r²SCAN response to a field in VASP, 4 runs (100 to 103 atoms): 691 to 1,791 s each on 16 vCPUs (AMD EPYC, Intel Xeon).", "r²SCAN+rVV10 force constants in VASP, 4 runs (100 to 103 atoms): 511 to 853 s each on 16 vCPUs (AMD EPYC).", "r²SCAN+rVV10 elastic constants in VASP, 6 runs (100 to 103 atoms): 725 to 1,774 s each on 16 vCPUs (AMD EPYC, Intel Xeon).", "HSE06 levels in VASP, 4 runs (100 to 103 atoms): 146 to 278 s each on 16 vCPUs (AMD EPYC).", "r²SCAN optical spectrum in VASP, 4 runs (100 to 103 atoms): 496 to 836 s each on 16 vCPUs (AMD EPYC).", "melt and quench on the learned potential PET-MAD-S 1.6, 3 runs (100 to 103 atoms): 4,710 to 4,910 s each on 4 vCPUs (AMD EPYC)."]}